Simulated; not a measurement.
{"material": "amorphous Bi₅₈W₁₈Nb₁₂Ta₁₂ oxide", "nominal_atomic_percent": {"Bi": 19.27, "Nb": 3.99, "O": 66.78, "Ta": 3.99, "W": 5.98}, "how_its_cells_were_made": "The learned potential PET-MAD-S 1.6 cooled 6 melts of about 100 atoms (starting temperature 3500 to 3900 K) at 76 to 86 K/ps, with its pressure corrected to DFT's, to 45% of their starting temperature, and then to 300 K in a few ps. VASP, in r²SCAN+rVV10 without spin, then relaxed each glass's atoms and volume at 0 K. Springs kept the hot anions from pairing. So fast a quench leaves more disorder than a real glass has, and the composition may really crystallise or unmix.", "cells": 5, "density": {"method": "The volume that VASP's r²SCAN+rVV10 gave after the learned potential's quench.", "known_error": "It was 4% from the measured density (root mean square) in 45 oxide glasses and dense films.", "g_per_cm3": 7.52}, "thermal_conductivity": {"method": "Calculated by the harmonic theory of Allen and Feldman, in r²SCAN+rVV10 without spin, by our plane-wave PAW DFT code. That relaxed each cell's atoms again at its volume, to 0.003 eV/Å, and found its force constants by perturbation theory, at 500 eV and Γ. They were interpolated to 4×4×4 wavevectors, with the long-ranged forces of the Born charges. A mode's diffusivity sums its couplings to the others by the heat flux, and we gave that sum's delta function a Gaussian's standard deviation of 0.88 to 0.97 meV, which is four spacings of the lower half of the modes. The modes have Bose–Einstein statistics, and the structure is frozen at every temperature. Anharmonicity, the long free paths of sound waves, any electrons' heat and a film's interfaces are left out.", "known_error": "It usually reads low, and it failed its check on films. For about 55 bulk oxide glasses at room temperature, it gave a median 0.8 of the measured value, and 0.65 to 1.1 for eight in ten. About a quarter of those were measured as diffusivities, which we multiplied by our own heat capacities. For 19 oxide and nitride films the median was 0.8 too, but that range was 0.5 to 1.6, and it predicted the changes between one laboratory's films no better than assuming none. In–Zn and In–Ga–Zn oxides read 0.45 to 0.75, and no oxide of Hf or Zr could be checked. Other temperatures are nearly unchecked, and the cold values can be much lower still, as Si₃N₄'s was at 100 K.", "numerical_tests": "In tests on three to fourteen oxide cells each, other k-points, a higher cutoff or HSE06 moved the value at 300 K by under 2%. Twice the atoms moved Al₂O₃'s by 2%, and SiO₂'s by −1 ± 8%. VASP's force constants, with our own sum, agreed within 3% in two cells.", "cautions": ["Some of these results are doubtful; see the notes after them."], "at_300_k_w_per_m_k": 0.504, "its_standard_error_over_the_cells": 0.02, "by_cell_at_300_k_w_per_m_k": {"1": 0.523, "2": 0.447, "3": 0.482, "4": 0.483, "5": 0.587}, "thermal_diffusivity_at_300_k_mm2_per_s": 0.249, "by_temperature_w_per_m_k": {"100 K": 0.276, "150 K": 0.362, "200 K": 0.425, "250 K": 0.471, "300 K": 0.504, "400 K": 0.547, "500 K": 0.571, "600 K": 0.585}, "notes_on_the_results": {"cautions": ["In cell 1, some interpolated modes away from Γ are imaginary, and are left out."]}}, "minimum_thermal_conductivity": {"method": "Cahill and Pohl's formula, for comparison, with the speeds of sound from Voigt's averages of VASP's r²SCAN+rVV10 elastic constants. For those a learned potential proposed how the ions follow a strain.", "known_error": "For about 75 oxides and nitrides, the value at 300 K was a median 1.0 times the measured one, and 0.7 to 1.6 for eight in ten. Such cells' Young's moduli average about a fifth under the measured ones, so the speeds are probably a tenth low.", "longitudinal_and_transverse_speeds_km_per_s": [3.12, 1.67], "at_300_k_w_per_m_k": 0.55, "at_high_temperature_w_per_m_k": 0.57}, "thermodynamics": {"method": "Our harmonic sums over the same r²SCAN+rVV10 modes of our DFT code, at constant volume.", "known_error": "They weren't checked against measurements. They leave out anharmonicity, expansion, the glass transition and the configurational entropy.", "heat_capacity_j_per_g_k": {"100 K": 0.139, "150 K": 0.187, "200 K": 0.223, "250 K": 0.25, "300 K": 0.269, "400 K": 0.295, "500 K": 0.309, "600 K": 0.318}, "vibrational_entropy_at_300_k_j_per_k_and_mole_of_atoms": 25.3, "zero_point_energy_mev_per_atom": 61.0}, "vibrations": {"method": "Our sums over the same harmonic r²SCAN+rVV10 modes and Allen–Feldman diffusivities of our DFT code, with the cells pooled. A participation ratio is 1 where all atoms share a mode's energy equally.", "known_error": "They weren't checked against measurements. In four cells of various glasses, VASP's wavenumbers agreed within about 5 cm⁻¹ (root mean square). So small a cell describes the lowest band poorly, and overstates a localised mode's participation ratio.", "columns": ["per cent of the modes", "their mean diffusivity in mm²/s", "per cent of the conductivity at 300 K", "their mean participation ratio at Γ", "per cent of the infrared intensity at Γ, by the Born charges of every cell"], "by_wavenumber_per_cm": {"0 to 50": [6.3, 0.424, 13.6, 0.21, 0.5], "50 to 100": [13.2, 0.263, 17.5, 0.25, 2.5], "100 to 150": [10.8, 0.215, 11.4, 0.33, 3.9], "150 to 200": [8.7, 0.206, 8.6, 0.35, 4.5], "200 to 250": [7.3, 0.217, 7.4, 0.32, 6.4], "250 to 300": [7.1, 0.247, 7.8, 0.32, 10.2], "300 to 350": [7.7, 0.261, 8.5, 0.31, 8.3], "350 to 400": [6.6, 0.247, 6.4, 0.27, 6.3], "400 to 450": [5.2, 0.23, 4.4, 0.22, 6.0], "450 to 500": [4.3, 0.2, 2.9, 0.17, 5.7], "500 to 550": [3.1, 0.211, 2.0, 0.15, 6.6], "550 to 600": [3.5, 0.231, 2.3, 0.16, 7.0], "600 to 650": [3.1, 0.283, 2.2, 0.16, 10.9], "650 to 700": [2.9, 0.297, 2.0, 0.17, 6.3], "700 to 750": [2.1, 0.271, 1.2, 0.15, 4.1], "750 to 800": [2.1, 0.217, 0.8, 0.12, 4.1], "800 to 850": [2.3, 0.189, 0.7, 0.12, 4.3], "850 to 900": [1.8, 0.103, 0.3, 0.09, 1.5], "900 to 950": [1.3, 0.016, 0.0, 0.03, 0.7], "950 to 1000": [0.6, 0.006, 0.0, 0.03, 0.2]}}, "dielectric_response": {"method": "Perturbation theory in r²SCAN+rVV10 by our DFT code, on a shifted 2×2×2 mesh, with the ions' part from the harmonic modes at Γ. One soft mode can dominate that part in a cell, so these are medians over every cell.", "known_error": "These weren't themselves checked against measurements. In 356 oxide cells both constants were a median 2% above those of a method in VASP, whose static constant erred by about 25% against measured oxides. That one was 1.6 to 1.8 times too high for five of nine films with much La or Zr, and only 0.4 to 0.6 of the four highest measured constants, those of Nb₂O₅, SrTa₂O₆, LaLuO₃ and a bismuth borate.", "electronic_dielectric_constant": 4.57, "static_dielectric_constant": 27.4, "mean_born_charges_e": {"Bi": 4.31, "Nb": 5.68, "O": -2.44, "Ta": 6.02, "W": 5.45}}, "notes_on_the_results": {"remarks": ["One melt gave no relaxation. The relaxation stalled."]}, "run_times": ["r²SCAN+rVV10 relaxation, perturbation theory with a field and Allen–Feldman sums in our DFT code, 5 runs (97 to 102 atoms): 549 to 976 s each on 16 vCPUs (AMD EPYC)."]}